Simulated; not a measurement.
{"material": "amorphous As₃₀Ge₂₉Se₄₁", "nominal_atomic_percent": {"As": 30.0, "Ge": 29.0, "Se": 41.0}, "how_its_cells_were_made": "A learned potential (a NEP) cooled 6 melts of about 100 atoms (starting temperature 1200 K) at 0.7 K/ps, under 0.3 GPa, and another, PET-MAD, annealed them. VASP, in r²SCAN+rVV10 without spin, then relaxed each glass's atoms and volume at 0 K. The melts were cooled under a load, which was chosen to bring six trial glasses near their measured densities. So fast a quench leaves more disorder than a real glass has, and the composition may really crystallise or unmix.", "cell": "Number 1 of 5. One cell's values scatter about the glass's.", "atoms_in_the_cell": {"As": 30, "Ge": 29, "Se": 41}, "structure": {"method": "A learned potential's quench, last relaxed in r²SCAN+rVV10 by our DFT code.", "cubic_cell_side_angstrom": 13.936, "positions_angstrom": {"As": [[10.81, 4.39, 5.39], [8.23, 1.38, 9.47], [7.88, 5.23, 11.01], [5.28, 3.99, 13.38], [4.19, 9.91, 5.19], [5.48, 11.24, 8.59], [13.19, 9.32, 9.9], [4.34, 7.82, 6.56], [9.78, 4.4, 9.6], [6.12, 2.17, 10.5], [1.55, 6.68, 2.73], [10.44, 1.25, 6.48], [13.83, 13.73, 11.72], [6.25, 4.37, 9.27], [2.27, 13.01, 3.0], [1.07, 12.21, 13.2], [13.73, 10.86, 4.52], [1.01, 9.27, 6.03], [0.14, 2.19, 0.65], [9.0, 2.62, 4.93], [1.0, 1.94, 12.29], [3.92, 11.83, 6.75], [7.51, 10.56, 7.42], [12.45, 2.69, 6.21], [11.94, 5.34, 1.32], [8.18, 3.46, 7.98], [11.26, 3.81, 12.1], [13.45, 2.24, 3.93], [9.42, 1.4, 2.81], [7.42, 3.13, 12.35]], "Ge": [[11.68, 0.65, 3.36], [4.92, 10.71, 13.0], [1.87, 10.86, 7.7], [2.31, 2.36, 8.89], [8.16, 13.8, 0.1], [3.41, 12.7, 12.61], [6.5, 10.68, 5.21], [5.55, 0.05, 1.55], [1.25, 6.32, 9.55], [9.66, 10.08, 13.41], [11.67, 2.21, 13.91], [7.39, 0.38, 5.92], [4.54, 9.02, 8.74], [7.02, 7.27, 4.17], [3.98, 7.24, 12.12], [13.16, 2.9, 10.86], [12.45, 4.47, 3.59], [10.9, 10.04, 9.31], [1.31, 0.06, 9.72], [10.91, 6.57, 9.13], [4.53, 4.76, 2.95], [6.84, 9.98, 1.15], [13.0, 8.86, 7.44], [8.22, 10.85, 11.26], [12.9, 9.19, 1.49], [3.92, 1.92, 5.58], [0.6, 13.71, 1.19], [10.24, 7.06, 2.02], [10.16, 1.84, 11.04]], "Se": [[3.01, 9.05, 13.26], [12.34, 12.91, 1.8], [3.5, 13.25, 10.28], [8.85, 11.62, 1.25], [12.02, 6.72, 7.04], [7.21, 12.99, 11.96], [8.72, 5.78, 3.4], [11.31, 8.84, 3.2], [9.06, 7.79, 0.12], [9.98, 3.23, 1.36], [3.55, 1.15, 3.27], [11.96, 1.3, 9.51], [4.87, 11.48, 1.52], [0.92, 10.16, 2.48], [4.0, 0.81, 13.73], [6.71, 7.17, 6.52], [12.12, 10.15, 13.41], [4.9, 4.09, 5.19], [2.42, 4.59, 1.86], [6.62, 12.8, 4.21], [8.38, 12.76, 7.53], [9.34, 8.28, 9.68], [0.16, 6.0, 4.51], [5.73, 6.33, 13.48], [0.26, 4.03, 9.02], [5.61, 7.81, 10.46], [2.38, 9.49, 9.59], [0.92, 12.99, 4.97], [10.56, 0.26, 12.94], [11.05, 13.28, 5.22], [4.97, 7.13, 2.98], [7.86, 9.43, 3.64], [5.34, 1.04, 7.25], [11.24, 10.41, 6.99], [0.14, 12.35, 8.32], [13.85, 6.96, 0.86], [6.06, 3.46, 1.69], [2.42, 5.54, 11.58], [10.26, 11.97, 10.44], [1.77, 1.98, 6.49], [12.8, 7.07, 10.7]]}}, "density": {"method": "The volume that VASP's r²SCAN+rVV10 gave after the learned potential's quench.", "known_error": "It was about 4% under the measured density in 32 chalcogenide glasses and films.", "g_per_cm3": 4.66}, "thermal_conductivity": {"method": "Calculated by the harmonic theory of Allen and Feldman, in r²SCAN+rVV10 without spin, by our plane-wave PAW DFT code. That relaxed the cell's atoms again at its volume, to 0.003 eV/Å, and found its force constants by perturbation theory, at 300 eV and Γ. They were interpolated to 4×4×4 wavevectors, with the long-ranged forces of the Born charges. A mode's diffusivity sums its couplings to the others by the heat flux, and we gave that sum's delta function a Gaussian's standard deviation of 0.46 meV, which is four spacings of the lower half of the modes. The modes have Bose–Einstein statistics, and the structure is frozen at every temperature. Anharmonicity, the long free paths of sound waves, any electrons' heat and a film's interfaces are left out.", "known_error": "It usually reads low, and it failed its check on changes. For about 35 chalcogenide glasses and films at room temperature, it gave a median of about 0.75 of the measured value, and 0.6 to 1.15 for eight in ten. Most bulk selenides read about 0.7, as did Ge₂Sb₂Te₅, the best-measured film, while one laboratory's films and two Te-rich glasses mostly read high. It followed the changes among bulk Ge–Ga–Se glasses, but among like tellurides it did worse than assuming none. Other temperatures are unchecked, and many such glasses soften or crystallise below 600 K.", "at_300_k_w_per_m_k": 0.178, "along_x_y_and_z_at_300_k_w_per_m_k": [0.18, 0.181, 0.172], "by_temperature_w_per_m_k": {"100 K": 0.159, "150 K": 0.169, "200 K": 0.174, "250 K": 0.176, "300 K": 0.178, "400 K": 0.179, "500 K": 0.18, "600 K": 0.18}}, "dielectric_response": {"method": "Perturbation theory in r²SCAN+rVV10 by our DFT code, on one shifted k-point, with the ions' part from the harmonic modes at Γ. One soft mode can dominate that part in a cell.", "known_error": "These weren't checked against measurements, and defect levels in a quenched cell's gap can inflate them. In 99 chalcogenide cells the electronic constant was a median 6% above that of a method in VASP, and the static one 9%. In this cell, the program warned that the k-points may be too few for this response.", "electronic_dielectric_constant": 10.1, "static_dielectric_constant": 14.5, "mean_born_charges_e": {"As": 0.15, "Ge": 2.19, "Se": -1.66}}, "notes_on_the_results": {"remarks": ["One melt gave no relaxation. The relaxation stalled."]}, "run_times": ["r²SCAN+rVV10 relaxation, perturbation theory with a field and Allen–Feldman sums in our DFT code (100 atoms): 1,050 s on 16 vCPUs (AMD EPYC)."]}